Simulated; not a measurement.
{"series": "A molecule parts over two of the surface's atoms (the etchant: HF; the proton's relay: none; the surface: bare hexagonal La₂O₃(0001); the atoms to which its halves are drawn: La and O; the earlier steps' gas: HF)", "what_changes": "the number of earlier steps on that atom", "about": "These values are gathered from the members' own records, and the series may have further members that aren't given here. A pair of members is compared in the methods that have both. The methods disagree on it if two put it in opposite orders, each by more than any stated margin, and it's otherwise too close to tell if one is within that margin. Signs are counted likewise. A percentage is null where the mean size is within the margin. Agreement between methods doesn't show that they're right.", "quantities": [{"quantity": "the largest rise on the whole way from the reactants to the products, any desorption included, in eV", "methods_and_checks": ["Plane-wave PAW DFT on slabs in VASP 6.6.1, with no zero-point terms. A learned potential proposed the structures, r²SCAN+rVV10 converged them, and any other method is a single point on those. This sort of step hasn't been checked against measurements. Where 17 saddles from the same search were set against experiments, mostly for small molecules on silicon and metals, r²SCAN+rVV10's energy from the gas was off by 0.38 eV on average (70% of their mean size), and too low in 16. These checks, and any counts of repeated searches, are from calculations in our DFT code, another code. The quickest 26 of 28 steps that were searched afresh in both codes had the same sort of outcome, though in one a search found only a part of the path. Their r²SCAN+rVV10 barriers and other energies differed by a mean 0.018 eV (under 2%), and by at most 0.05 eV but for two reaction energies (0.13 and 0.28 eV), whose searches probably found different products. The other 2 weren't compared. RPBE has no dispersion term, so can put a state that dispersion binds, as it does a large adsorbed molecule, far too high. The methods' agreement is therefore also counted without it."], "members": [{"member": "0", "note": "No saddle was found.", "r²SCAN+rVV10": 0.0}, {"member": "1", "note": "No saddle was found.", "r²SCAN+rVV10": 0.0}, {"member": "2", "note": "The reacting atom loses a halogen on the way, so the path doesn't end in the named product. In its path's product the new halogen lies nearer to a second cation, La74."}]}, {"quantity": "the reaction energy, in eV", "methods_and_checks": ["Plane-wave PAW DFT on slabs in VASP 6.6.1, with no zero-point terms. A learned potential proposed the structures, r²SCAN+rVV10 converged them, and any other method is a single point on those. This sort of step hasn't been checked against measurements. Where 17 saddles from the same search were set against experiments, mostly for small molecules on silicon and metals, r²SCAN+rVV10's energy from the gas was off by 0.38 eV on average (70% of their mean size), and too low in 16. These checks, and any counts of repeated searches, are from calculations in our DFT code, another code. The quickest 26 of 28 steps that were searched afresh in both codes had the same sort of outcome, though in one a search found only a part of the path. Their r²SCAN+rVV10 barriers and other energies differed by a mean 0.018 eV (under 2%), and by at most 0.05 eV but for two reaction energies (0.13 and 0.28 eV), whose searches probably found different products. The other 2 weren't compared. RPBE has no dispersion term, so can put a state that dispersion binds, as it does a large adsorbed molecule, far too high. The methods' agreement is therefore also counted without it."], "members": [{"member": "0", "note": "Its path ends as F (on 1 La) + H (on 1 O). It's to the lowest product found, which is at another bond or site than the path. The path's own is -1.43 eV in r²SCAN+rVV10. The lowest product also has La55–O82 formed, which its energy includes.", "r²SCAN+rVV10": -1.64, "HSE06-D3(BJ)": -1.56, "rev-vdW-DF2": -1.42, "RPBE": -1.04}, {"member": "1", "note": "Its path ends as *LaF–F + H (on 1 O). It's to the lowest product found, which is at another bond or site than the path. The path's own is -1.67 eV in r²SCAN+rVV10.", "r²SCAN+rVV10": -2.13, "HSE06-D3(BJ)": -2.05, "rev-vdW-DF2": -1.92, "RPBE": -1.6}, {"member": "2", "note": "Its own record lists a doubt. It's to the lowest product found, which is at another bond or site than the path. The lowest product also has La73–O84 parted, which its energy includes.", "r²SCAN+rVV10": -1.71, "HSE06-D3(BJ)": -1.6, "rev-vdW-DF2": -1.48, "RPBE": -1.12}], "agreement": {"margin": 0.03, "all methods but RPBE": {"on_each_member's_sign": {"agree": 3, "disagree": 0}, "on_each_pair's_order": {"agree": 3, "disagree": 0}}, "all methods": {"on_each_member's_sign": {"agree": 3, "disagree": 0}, "on_each_pair's_order": {"agree": 3, "disagree": 0}}, "HSE06-D3(BJ) against r²SCAN+rVV10": {"on_each_member's_sign": {"agree": 3, "disagree": 0}, "on_each_pair's_order": {"agree": 3, "disagree": 0}, "mean_difference": 0.09, "mean_absolute_difference_as_percent_of_the_mean_size": 4.9, "mean_absolute_difference_in_changes_between_members_as_percent_of_their_mean_size": 6.1}, "rev-vdW-DF2 against r²SCAN+rVV10": {"on_each_member's_sign": {"agree": 3, "disagree": 0}, "on_each_pair's_order": {"agree": 3, "disagree": 0}, "mean_difference": 0.22, "mean_absolute_difference_as_percent_of_the_mean_size": 12.0, "mean_absolute_difference_in_changes_between_members_as_percent_of_their_mean_size": 4.1}, "RPBE against r²SCAN+rVV10": {"on_each_member's_sign": {"agree": 3, "disagree": 0}, "on_each_pair's_order": {"agree": 3, "disagree": 0}, "mean_difference": 0.573, "mean_absolute_difference_as_percent_of_the_mean_size": 31.4, "mean_absolute_difference_in_changes_between_members_as_percent_of_their_mean_size": 14.3}}}]}